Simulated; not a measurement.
{"formula": "RbKCaCl4", "space_group": "I4mm", "property": "band gap", "method": {"name": "HSE06, without phonons or spin–orbit coupling, but for the values that name the coupling", "program": "dft"}, "notes": ["Coordinates of k are in the reciprocal axes of the conventional cell."], "values": {"band_gap_eV": 6.21, "gap_type": "indirect", "valence_top_at": "zone-boundary point k = (0.5, 0.5, 0)", "conduction_bottom_at": "Γ", "least_direct_gap_eV": 6.34, "least_direct_gap_at": "Γ", "band_gap_with_spin_orbit_eV": 6.21}, "structure": {"cell": {"a": 5.27, "c": 16.097}, "sites": [["Rb", "2a", 0, 0, 0], ["K", "2a", 0, 0, 0.2809], ["Ca", "2a", 0, 0, 0.6395], ["Cl", "2a", 0, 0, 0.4716], ["Cl", "2a", 0, 0, 0.806], ["Cl", "4b", 0, 0.5, 0.1427]], "relaxed_in": "r²SCAN+rVV10", "starting_structure": "a calculated one from the Alexandria database"}, "ground_state": {"method": "r²SCAN+rVV10", "program": "dft", "energy_above_hull_meV_per_atom": 48, "band_gap_eV": 5.48, "magnetic_order": "none"}, "notes_on_the_results": {"notes": ["Spin–orbit coupling doesn't change the gap in r²SCAN on this structure, and so is taken not to change HSE06's."], "on_the_method": {"known_error": "In our tests on 19 halides to which it gave over 6 eV, HSE06 was 2 eV narrower than the measured gap on average."}}, "run_times": {"this_property": ["HSE06 single point with band energies (7 atoms, 32 k-points, bands at 3 k-points): 17 s on 16 vCPUs (Intel Xeon).", "r²SCAN single point, 2 runs (7 atoms): 6 s (36 k-points) and 9 s (200 k-points) on 4 vCPUs (Intel Xeon).", "r²SCAN single point with band energies, 2 runs (7 atoms, 36 k-points): 8 s (bands at 14 k-points) and 16 s (bands at 50 k-points) on 4 vCPUs (Intel Xeon).", "r²SCAN+SOC single point with band energies (7 atoms, 36 k-points, with a search for the band edges over many further k-points): 25 s on 16 vCPUs (Intel Xeon).", "Together these used 14 vCPU-minutes.", "Of these, the runs added for a study of the band edges with spin–orbit coupling (methods run: r²SCAN, r²SCAN+SOC) used 9.3 vCPU-minutes.", "A calculation may also rest on runs that weren't added for it."]}}